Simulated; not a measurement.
{"formula": "Sr2Zn6Ge3", "space_group": "P-62m", "property": "optical response and colour of a metal", "method": {"name": "r²SCAN", "program": "dft", "known_error": "In our tests on 21 metals, its reflectance near 633 nm missed the measured one by 4 percentage points in the median, but by 19 to 28 in copper, TiN and AuAl₂, and in an earlier test by 38 in VN."}, "notes": ["The spectrum is that of independent particles, without local fields or spin–orbit coupling. The free electrons' damping isn't calculated, but taken as 0.1 eV. The transitions between bands are smeared by 0.1 eV, and their lifetimes, which would smooth peaks and dips, are left out.", "A reflectance is a flat surface's at normal incidence, and the colour is that of its mirror reflection in daylight. They and ε are means over polarisations. The film is free-standing and has that mean ε, and the sunlight is AM1.5G. The sphere is far smaller than the wavelength, and a value for a range is a mean over photon energy.", "The lowest plasmon is taken as the first energy at which ε₁ rises through zero with an ε₂ under 2, or under 5 if that zero is sharp. The strongest peak of energy loss can lie far higher. Over 8 eV ε₁ often grazes zero, so the plasmon can be many eV wide, and another zero could have counted. Its energy hasn't been tested against measurement."], "structure": {"cell": {"a": 7.71, "c": 4.24}, "sites": [["Sr", "2c", "1/3", "2/3", 0], ["Zn", "3f", 0.1859, 0, 0], ["Zn", "3g", 0.7033, 0, 0.5], ["Ge", "3g", 0.3618, 0, 0.5]], "relaxed_in": "r²SCAN", "starting_structure": "a calculated one, made by putting other elements into a structure from the Materials Project or the Crystallography Open Database and relaxing it with the learned potential PET-OMat"}, "values": {"unscreened_plasma_energy_of_free_electrons_eV": 2.92, "least_unscreened_plasma_energy_over_polarisations_eV": 1.97, "polarisation_of_plasmon_and_onset": "along c", "lowest_plasmon_eV": 13.05, "interband_onset_eV": 0.43, "reflectance_percent": {"450 nm": 57, "550 nm": 52, "633 nm": 48, "650 nm": 47}, "permittivity_at_633_nm": {"ε1": 16, "ε2": 19}, "interband_ε2": {"0.5 eV": 9.3, "0.75 eV": 10, "1 eV": 19, "1.25 eV": 19, "1.5 eV": 15, "2 eV": 19, "3 eV": 23, "5 eV": 6.6}, "colour_CIELAB": {"L*": 77, "a*": -1, "b*": -5, "C*": 5}, "sunlight_absorbed_by_an_opaque_piece_percent": 50, "daylight_through_a_10_nm_film_percent": 18, "width_of_hyperbolic_range_eV": 0.14, "absorption_of_a_small_sphere_in_water_um2_per_um3": {"400 to 700 nm": 8.6, "700 to 1350 nm": 4.0}, "mean_interband_ε2_from_800_to_2500_nm": 15}, "ground_state": {"method": "r²SCAN", "program": "dft", "energy_above_hull_meV_per_atom": 10, "magnetic_order": "none"}, "notes_on_the_results": {"notes": ["The free electrons' plasma energy is 2.92 eV (2.0 across c and 4.2 along c). The plasmon is given for light polarised along c, where the crystal conducts best. That polarisation's ε₁ first rises through zero at 0.81 eV, but with an ε₂ of 11 that is too damped to count as a plasmon. The lowest zero that is sharp, or has little loss, is the plasmon at 13.05 eV.", "Up to 8 eV, the mean ε₂ of the transitions between bands has local peaks of 21 at 1.1 eV and 28 at 2.7 eV. For light polarised along c, the ε₂ of the transitions between bands first reaches 1 at 0.43 eV. A clear window, in which it stays under 1 just above the plasmon, is looked for only where the plasmon lies under 5 eV.", "At 633 nm, depending on the polarisation, it reflects 49% across c and 45% along c, a contrast of 4 points.", "The absorption of a small sphere of it in water has no strong, clear peak between 0.5 and 5 eV, but rises to 71 μm² per μm³ by 5 eV. The sphere's plasmon needs ε₁ near −3.5 and a small ε₂.", "From 0.55 eV to 0.69 eV the crystal is hyperbolic: ε₁ is negative for one polarisation and positive for another, and in both larger in size than ε₂. The loss matters least at 0.65 eV, where ε is 20 + 12i across c and −15 + 9.0i along c. Its lower end is set by the positive ε₁, and just beyond it ε is 14 + 15i across c. Its upper end is set by the negative ε₁, and just beyond it ε is −8.9 + 9.1i along c."]}, "run_times": {"this_property": ["r²SCAN single point with independent-particle optics (11 atoms, 360 k-points, 141 bands, k·p interpolation between the k-points): 1.8 min on 4 vCPUs (AMD EPYC)."]}}